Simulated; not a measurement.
{"material": "amorphous Ga₀.₈Hf₀.₂O₁.₆ on monolayer WSe₂", "family": "amorphous insulators on monolayer channels", "design": {"channel": "WSe2", "host": "Ga", "guest": "Hf", "share": 0.2, "nitrogen": 0}, "what": "one periodic stack of amorphous Ga₀.₈Hf₀.₂O₁.₆ and monolayer WSe₂, with two interfaces", "formula": "Ga44Hf11W12H8O92Se24", "method": "A stack is periodic, with one perfect trigonal prismatic sheet of 12 formula units between the two faces of a film of the insulator. The film was melted and quenched alone by the learned potential PET-MAD, with every mass set to 25 u, and four hydrogens on each face, which extra anions balance (two H₂O in an oxide). Restraints kept it within 21 Å, the anions apart, and each hydrogen on an anion near its face. That potential, with D3's dispersion, laid the sheet on the film and set the stack's height. Then r²SCAN+rVV10 relaxed its atoms for up to about eight steps at Γ, and r²SCAN at one other k-point lined up the sheet and the film's middle by the potentials at their atoms. The insulator's edges are medians over 6 cells of the glass alone, which PET-MAD quenched and r²SCAN relaxed. They are from PBE0 with 1/ε∞ of exact exchange, in one snapshot of PET-MAD's zero-point and 300 K vibrations. The sheet is cut from the 2H crystal, as r²SCAN+rVV10 relaxes that. Its edges are the free sheet's in HSE06, each moved as spin–orbit coupling moves r²SCAN's. The code is our DFT code, but for the crystal, the spin–orbit shifts and the glass's ε∞, which are VASP's.", "check_against_measurements": {"summary": "This method failed its check, against 20 barriers for holes by photoemission on MoS₂ and WS₂ of one or more layers. A change of insulator was 1.31 eV off (root mean square), where 0.5 was allowed and predicting no change gives 1.28. The values were 1.0 eV off, and the worst, one each of TiO₂ and ZnO, 2.5 eV. Three changes of channel on silica were 0.95 eV off, against 0.57. Six conduction edges by internal photoemission were from 0.4 eV too low to 1.4 eV too high. These figures are from before hydrogen was tethered to the anions in the melt. The channel's gap, which the barrier for electrons subtracts, is unchecked, as are the density, the permittivity and the bonds.", "properties": {}}, "caveats": ["The barriers rest on the dipoles of the film's faces, which the potential and the assumed amount of hydrogen set, and the standard errors leave that out. The potential feels no long-range field, and nothing keeps a film unpolarised. So a stack's barriers are for the film's middle, between faces whose own can differ by 2 eV. An insulator that is grown on a sheet may meet it quite differently, and its screening of the sheet's gap isn't included.", "A stack has a gap if r²SCAN gives it over 0.3 eV at its one k-point. The others are averaged in, and the mean is unsound if they are the majority.", "By our own rule, a cell is partly crystallised if its cations' strongest Bragg peak is over half a perfect crystal's. Glassy ones have 0.15 to 0.4 of it, and some lie between.", "The hybrid's gaps of these glasses can miss those of real films by about 2 eV either way. Silica's is 9.9 eV against a measured 8.9 (Afanas'ev and Stesmans, 2000).", "The quick quench leaves defects in some films, such as molecules of water, or silicon with under four anions."], "this_stack": {"electron_barrier_ev": -0.203, "hole_barrier_ev": 3.515, "r2scan_gap_at_one_k_point_ev": 1.818}, "mean_of_all_stacks": {"electron_barrier_ev": -0.047, "hole_barrier_ev": 3.36, "percent_with_a_gap": 100.0}, "partly_crystallised": false, "strongest_bragg_peak_of_the_cations": 0.22, "closest_pair_across_without_hydrogen": {"atoms": "Se–O", "angstrom": 3.08}, "hydrogens_on_no_anion": 0, "oxygens_with_two_or_more_hydrogens": 0, "quench_ps": 15.0, "structure_from_learned_potential": {"lattice_angstrom": [[11.424, 0.0, 0.0], [-5.712, 9.894, 0.0], [0.0, 0.0, 25.8]], "sites_fractional": [["W", 0.1813, 0.6744, 0.0762], ["Se", 0.847, 0.3387, 0.0118], ["Se", 0.846, 0.3403, 0.1404], ["W", 0.3468, 0.0069, 0.0765], ["Se", 0.015, 0.675, 0.0117], ["Se", 0.0143, 0.6731, 0.1404], ["W", 0.1813, 0.1741, 0.0764], ["Se", 0.8484, 0.8421, 0.0124], ["Se", 0.8471, 0.8386, 0.1417], ["W", 0.3474, 0.5073, 0.0757], ["Se", 0.0126, 0.1725, 0.0131], ["Se", 0.0162, 0.1752, 0.1415], ["W", 0.5142, 0.8415, 0.0767], ["Se", 0.1798, 0.5065, 0.0119], ["Se", 0.1812, 0.5074, 0.1407], ["W", 0.5142, 0.3408, 0.0756], ["Se", 0.1806, 0.0074, 0.0118], ["Se", 0.1812, 0.0081, 0.1412], ["W", 0.6815, 0.6741, 0.076], ["Se", 0.3473, 0.3406, 0.0115], ["Se", 0.3486, 0.3419, 0.14], ["W", 0.8477, 0.0069, 0.0781], ["Se", 0.5146, 0.6752, 0.0117], ["Se", 0.5142, 0.6736, 0.1398], ["W", 0.6801, 0.1729, 0.0767], ["Se", 0.3483, 0.8413, 0.0118], ["Se", 0.3469, 0.8406, 0.141], ["W", 0.8477, 0.5071, 0.0757], ["Se", 0.5138, 0.1728, 0.0118], ["Se", 0.5134, 0.1748, 0.1408], ["W", 0.0148, 0.841, 0.0768], ["Se", 0.6812, 0.5077, 0.0111], ["Se", 0.681, 0.5068, 0.1395], ["W", 0.0135, 0.3402, 0.0768], ["Se", 0.6827, 0.0066, 0.0134], ["Se", 0.68, 0.0074, 0.1421], ["Hf", 0.2086, 0.7658, 0.4045], ["Hf", 0.4929, 0.0915, 0.6076], ["Ga", 0.4198, 0.8473, 0.6892], ["Ga", 0.7609, 0.5695, 0.4824], ["O", 0.9737, 0.4572, 0.2503], ["O", 0.4363, 0.4155, 0.5223], ["O", 0.5693, 0.7093, 0.7354], ["O", 0.6451, 0.9883, 0.3599], ["Ga", 0.9114, 0.3001, 0.2826], ["O", 0.3102, 0.188, 0.6751], ["Ga", 0.801, 0.9676, 0.4816], ["Ga", 0.9931, 0.1612, 0.769], ["O", 0.3102, 0.4669, 0.7136], ["O", 0.3626, 0.8868, 0.8473], ["Ga", 0.3001, 0.3875, 0.4701], ["O", 0.6159, 0.8545, 0.8222], ["Hf", 0.7306, 0.2505, 0.4763], ["O", 0.5854, 0.1247, 0.8044], ["O", 0.9527, 0.2973, 0.3525], ["O", 0.3505, 0.9394, 0.3647], ["O", 0.937, 0.6741, 0.4601], ["O", 0.033, 0.842, 0.5583], ["Hf", 0.6974, 0.1752, 0.7355], ["Ga", 0.0639, 0.8311, 0.2916], ["O", 0.7016, 0.6704, 0.5172], ["Ga", 0.1757, 0.194, 0.8409], ["Hf", 0.4876, 0.5957, 0.6707], ["Ga", 0.6398, 0.3043, 0.3269], ["Ga", 0.5438, 0.9631, 0.8457], ["O", 0.8161, 0.1103, 0.7716], ["O", 0.0435, 0.6613, 0.6835], ["O", 0.6767, 0.1924, 0.562], ["O", 0.9165, 0.2034, 0.5519], ["O", 0.5316, 0.7004, 0.3585], ["O", 0.7816, 0.7323, 0.3455], ["O", 0.4525, 0.1683, 0.3055], ["Ga", 0.4319, 0.1364, 0.7946], ["Ga", 0.3711, 0.0065, 0.5036], ["Ga", 0.9754, 0.8579, 0.7698], ["O", 0.549, 0.3146, 0.6092], ["O", 0.5171, 0.1008, 0.4633], ["O", 0.1607, 0.5925, 0.3769], ["Hf", 0.773, 0.0713, 0.5969], ["O", 0.165, 0.1501, 0.3413], ["O", 0.352, 0.5769, 0.8249], ["O", 0.5806, 0.9793, 0.6254], ["O", 0.1731, 0.2212, 0.909], ["Ga", 0.0514, 0.4248, 0.4046], ["O", 0.1728, 0.1858, 0.5648], ["O", 0.1592, 0.3472, 0.4188], ["Ga", 0.6898, 0.0315, 0.2835], ["Hf", 0.8245, 0.78, 0.5779], ["O", 0.7773, 0.1048, 0.4544], ["O", 0.609, 0.5698, 0.822], ["O", 0.6687, 0.216, 0.391], ["O", 0.4955, 0.9171, 0.2735], ["O", 0.4963, 0.3876, 0.3469], ["O", 0.9042, 0.9442, 0.5309], ["O", 0.4041, 0.9172, 0.5547], ["Ga", 0.4992, 0.7583, 0.2935], ["O", 0.25, 0.2024, 0.4621], ["Ga", 0.3757, 0.2864, 0.5748], ["O", 0.8466, 0.9001, 0.7391], ["O", 0.3862, 0.6078, 0.2583], ["O", 0.0458, 0.0471, 0.8032], ["O", 0.8155, 0.4803, 0.3413], ["O", 0.3089, 0.9882, 0.7587], ["O", 0.9103, 0.38, 0.4498], ["Hf", 0.2181, 0.515, 0.7713], ["Ga", 0.8647, 0.6401, 0.3796], ["Ga", 0.5257, 0.5904, 0.5448], ["O", 0.0633, 0.9177, 0.7014], ["O", 0.3245, 0.1603, 0.8453], ["O", 0.5932, 0.4949, 0.6956], ["O", 0.3753, 0.4103, 0.6252], ["Ga", 0.2486, 0.0059, 0.695], ["O", 0.7193, 0.206, 0.2883], ["Ga", 0.2313, 0.6069, 0.5287], ["O", 0.6308, 0.034, 0.9059], ["O", 0.4183, 0.8315, 0.4305], ["O", 0.4244, 0.7253, 0.6402], ["O", 0.6469, 0.6147, 0.2435], ["O", 0.1173, 0.3623, 0.6289], ["Hf", 0.1064, 0.0285, 0.5117], ["O", 0.1136, 0.6447, 0.5668], ["Ga", 0.3801, 0.9839, 0.2944], ["Ga", 0.8059, 0.1494, 0.3833], ["O", 0.3412, 0.9429, 0.6563], ["O", 0.8836, 0.4214, 0.6235], ["Ga", 0.4987, 0.8317, 0.5761], ["O", 0.358, 0.1165, 0.556], ["O", 0.8472, 0.9414, 0.6273], ["O", 0.3096, 0.7302, 0.741], ["O", 0.7742, 0.3904, 0.7531], ["O", 0.6916, 0.863, 0.2827], ["O", 0.1094, 0.6084, 0.799], ["O", 0.7208, 0.4094, 0.5131], ["O", 0.2908, 0.3035, 0.2553], ["Ga", 0.2503, 0.806, 0.7939], ["O", 0.8334, 0.6041, 0.5927], ["Ga", 0.2261, 0.3105, 0.6709], ["Ga", 0.0751, 0.7401, 0.5117], ["O", 0.9141, 0.6901, 0.2579], ["O", 0.9961, 0.036, 0.4509], ["Ga", 0.9576, 0.9912, 0.6824], ["Ga", 0.7943, 0.7622, 0.2719], ["Ga", 0.9967, 0.0811, 0.3046], ["Ga", 0.6896, 0.9032, 0.7553], ["Ga", 0.5002, 0.3038, 0.6849], ["Ga", 0.731, 0.8608, 0.3659], ["O", 0.8143, 0.1751, 0.6681], ["O", 0.8641, 0.6605, 0.7639], ["Ga", 0.73, 0.3926, 0.5851], ["Ga", 0.0944, 0.2944, 0.5625], ["O", 0.0492, 0.7671, 0.3608], ["O", 0.5824, 0.9641, 0.7249], ["O", 0.1358, 0.3114, 0.8017], ["O", 0.0248, 0.4154, 0.726], ["Ga", 0.8585, 0.5136, 0.2701], ["Ga", 0.9658, 0.3421, 0.6611], ["O", 0.8968, 0.1357, 0.2641], ["Ga", 0.3478, 0.2539, 0.3119], ["O", 0.6721, 0.3974, 0.2572], ["Ga", 0.9901, 0.6121, 0.6185], ["O", 0.9709, 0.9252, 0.2752], ["O", 0.181, 0.6785, 0.4753], ["Hf", 0.6665, 0.4985, 0.7664], ["O", 0.6729, 0.919, 0.5433], ["Ga", 0.5518, 0.5434, 0.3817], ["O", 0.1979, 0.918, 0.4757], ["O", 0.2234, 0.9, 0.2607], ["Ga", 0.1207, 0.1694, 0.4092], ["O", 0.0587, 0.1716, 0.7006], ["O", 0.4236, 0.6785, 0.5303], ["Ga", 0.4955, 0.7289, 0.4334], ["Ga", 0.5172, 0.0157, 0.4007], ["O", 0.1971, 0.4339, 0.5182], ["O", 0.8859, 0.0356, 0.3634], ["O", 0.6857, 0.8278, 0.4371], ["Ga", 0.5273, 0.6675, 0.8094], ["O", 0.4421, 0.5465, 0.4377], ["Hf", 0.9667, 0.5566, 0.7457], ["O", 0.4992, 0.3007, 0.7614], ["O", 0.093, 0.8333, 0.8143], ["O", 0.6155, 0.6683, 0.6072], ["O", 0.696, 0.5483, 0.4167], ["O", 0.5679, 0.1818, 0.6823], ["H", 0.3229, 0.3997, 0.2562], ["H", 0.3224, 0.6185, 0.2372], ["H", 0.6368, 0.4602, 0.2542], ["H", 0.5662, 0.619, 0.2364], ["H", 0.1461, 0.2871, 0.9156], ["H", 0.1437, 0.9174, 0.833], ["H", 0.608, 0.099, 0.9187], ["H", 0.361, 0.1871, 0.8798]]}, "structure_after_r2scan": {"lattice_angstrom": [[11.424, 0.0, 0.0], [-5.712, 9.894, 0.0], [0.0, 0.0, 25.8]], "sites_fractional": [["W", 0.1886, 0.6416, 0.0777], ["Se", 0.854, 0.3073, 0.0133], ["Se", 0.8544, 0.3074, 0.1427], ["W", 0.3537, 0.9743, 0.0781], ["Se", 0.0217, 0.6422, 0.0133], ["Se", 0.0229, 0.6417, 0.1426], ["W", 0.1886, 0.1419, 0.0779], ["Se", 0.8556, 0.8098, 0.0138], ["Se", 0.854, 0.8077, 0.1432], ["W", 0.3538, 0.4737, 0.0774], ["Se", 0.0201, 0.1402, 0.0137], ["Se", 0.0234, 0.1427, 0.1432], ["W", 0.5215, 0.8097, 0.0782], ["Se", 0.1871, 0.4738, 0.0129], ["Se", 0.1878, 0.4745, 0.1425], ["W", 0.5218, 0.309, 0.0782], ["Se", 0.1877, 0.9749, 0.0131], ["Se", 0.1882, 0.9758, 0.1431], ["W", 0.6885, 0.642, 0.0776], ["Se", 0.3557, 0.3079, 0.0131], ["Se", 0.3552, 0.3089, 0.1429], ["W", 0.8549, 0.9755, 0.0791], ["Se", 0.5213, 0.6425, 0.0131], ["Se", 0.52, 0.6409, 0.1412], ["W", 0.688, 0.1408, 0.0784], ["Se", 0.3553, 0.8089, 0.013], ["Se", 0.3538, 0.8081, 0.1429], ["W", 0.8554, 0.475, 0.078], ["Se", 0.5212, 0.1415, 0.0139], ["Se", 0.5207, 0.1412, 0.143], ["W", 0.0219, 0.8086, 0.0784], ["Se", 0.6886, 0.4751, 0.0131], ["Se", 0.6888, 0.4761, 0.1423], ["W", 0.021, 0.3075, 0.078], ["Se", 0.6894, 0.9748, 0.0139], ["Se", 0.688, 0.9756, 0.1439], ["Hf", 0.2271, 0.7657, 0.3975], ["Hf", 0.4922, 0.1038, 0.6057], ["Ga", 0.4119, 0.8571, 0.69], ["Ga", 0.7452, 0.5794, 0.4781], ["O", 0.9804, 0.4712, 0.251], ["O", 0.4221, 0.4206, 0.5208], ["O", 0.5627, 0.718, 0.7348], ["O", 0.6695, 0.0039, 0.3609], ["Ga", 0.9194, 0.3106, 0.2799], ["O", 0.3041, 0.1974, 0.6748], ["Ga", 0.7956, 0.9702, 0.4837], ["Ga", 0.9869, 0.1693, 0.7684], ["O", 0.2999, 0.4755, 0.7122], ["O", 0.3573, 0.8971, 0.8468], ["Ga", 0.2855, 0.3867, 0.4674], ["O", 0.6062, 0.8623, 0.8211], ["Hf", 0.7291, 0.2598, 0.4771], ["O", 0.5801, 0.1319, 0.8027], ["O", 0.9506, 0.316, 0.3511], ["O", 0.3717, 0.9422, 0.361], ["O", 0.9235, 0.6812, 0.4563], ["O", 0.0053, 0.8407, 0.5517], ["Hf", 0.6932, 0.1844, 0.7338], ["Ga", 0.0836, 0.8447, 0.2922], ["O", 0.6877, 0.6797, 0.5149], ["Ga", 0.1725, 0.2094, 0.8411], ["Hf", 0.4776, 0.6042, 0.6703], ["Ga", 0.645, 0.3004, 0.3259], ["Ga", 0.5389, 0.9733, 0.8463], ["O", 0.81, 0.1182, 0.7703], ["O", 0.0344, 0.6688, 0.6793], ["O", 0.6629, 0.21, 0.5571], ["O", 0.9038, 0.2227, 0.5564], ["O", 0.5451, 0.6945, 0.3539], ["O", 0.8272, 0.7705, 0.3466], ["O", 0.4597, 0.1639, 0.3019], ["Ga", 0.4264, 0.1441, 0.7951], ["Ga", 0.3661, 0.0196, 0.5025], ["Ga", 0.9705, 0.8655, 0.7725], ["O", 0.5391, 0.3245, 0.6082], ["O", 0.5162, 0.1038, 0.4625], ["O", 0.1818, 0.5898, 0.3755], ["Hf", 0.7782, 0.0627, 0.5969], ["O", 0.1747, 0.1219, 0.3511], ["O", 0.3426, 0.5853, 0.8229], ["O", 0.5852, 0.9951, 0.62], ["O", 0.1863, 0.2542, 0.9079], ["Ga", 0.0542, 0.4299, 0.4042], ["O", 0.1643, 0.1991, 0.5687], ["O", 0.146, 0.3341, 0.4161], ["Ga", 0.7056, 0.0408, 0.2833], ["Hf", 0.8059, 0.7839, 0.5771], ["O", 0.779, 0.113, 0.4559], ["O", 0.6012, 0.5781, 0.8206], ["O", 0.6705, 0.222, 0.3904], ["O", 0.5218, 0.9189, 0.2702], ["O", 0.4877, 0.3779, 0.3449], ["O", 0.8993, 0.9837, 0.5444], ["O", 0.3978, 0.9286, 0.5538], ["Ga", 0.5365, 0.7462, 0.2836], ["O", 0.2294, 0.199, 0.4659], ["Ga", 0.3676, 0.2961, 0.575], ["O", 0.8425, 0.9082, 0.7433], ["O", 0.3793, 0.617, 0.2564], ["O", 0.0441, 0.0611, 0.804], ["O", 0.8276, 0.4955, 0.3446], ["O", 0.3036, 0.9965, 0.7585], ["O", 0.9124, 0.3856, 0.4499], ["Hf", 0.2071, 0.5221, 0.7701], ["Ga", 0.8758, 0.655, 0.3815], ["Ga", 0.5088, 0.5953, 0.5436], ["O", 0.06, 0.9246, 0.7038], ["O", 0.3177, 0.1679, 0.8455], ["O", 0.5837, 0.503, 0.6952], ["O", 0.3662, 0.4205, 0.6245], ["Ga", 0.2454, 0.0163, 0.6949], ["O", 0.7278, 0.2129, 0.2863], ["Ga", 0.2177, 0.6135, 0.5245], ["O", 0.6318, 0.0441, 0.905], ["O", 0.4321, 0.8342, 0.4295], ["O", 0.4218, 0.7399, 0.6411], ["O", 0.6406, 0.654, 0.2573], ["O", 0.1103, 0.3755, 0.628], ["Hf", 0.0998, 0.0387, 0.5168], ["O", 0.0959, 0.6512, 0.5602], ["Ga", 0.4023, 0.9795, 0.2898], ["Ga", 0.819, 0.1673, 0.3851], ["O", 0.339, 0.9546, 0.6557], ["O", 0.8712, 0.4297, 0.6214], ["Ga", 0.4881, 0.8397, 0.5753], ["O", 0.347, 0.1245, 0.5564], ["O", 0.8236, 0.9252, 0.6355], ["O", 0.302, 0.7399, 0.7408], ["O", 0.7662, 0.3988, 0.7504], ["O", 0.7286, 0.8882, 0.2891], ["O", 0.0987, 0.6175, 0.7961], ["O", 0.7162, 0.424, 0.5091], ["O", 0.2304, 0.2549, 0.2698], ["Ga", 0.2425, 0.8139, 0.7943], ["O", 0.8175, 0.6118, 0.5928], ["Ga", 0.2158, 0.3184, 0.6692], ["Ga", 0.0667, 0.7519, 0.5048], ["O", 0.9262, 0.7042, 0.2588], ["O", 0.9775, 0.0151, 0.4563], ["Ga", 0.9505, 0.9926, 0.6853], ["Ga", 0.8254, 0.7914, 0.2727], ["Ga", 0.0404, 0.1139, 0.2987], ["Ga", 0.6828, 0.9121, 0.7548], ["Ga", 0.4942, 0.3121, 0.6844], ["Ga", 0.7694, 0.8901, 0.3666], ["O", 0.8087, 0.1782, 0.666], ["O", 0.8587, 0.6687, 0.7636], ["Ga", 0.7184, 0.4012, 0.5817], ["Ga", 0.0844, 0.3065, 0.5616], ["O", 0.0692, 0.7706, 0.3599], ["O", 0.5781, 0.9736, 0.7222], ["O", 0.1273, 0.3217, 0.8], ["O", 0.0142, 0.422, 0.7233], ["Ga", 0.8701, 0.5292, 0.2746], ["Ga", 0.9533, 0.3481, 0.6577], ["O", 0.9156, 0.1512, 0.2647], ["Ga", 0.3414, 0.228, 0.3186], ["O", 0.6804, 0.4083, 0.2624], ["Ga", 0.9778, 0.6192, 0.6144], ["O", 0.0038, 0.9493, 0.2722], ["O", 0.1785, 0.6931, 0.4701], ["Hf", 0.659, 0.5068, 0.7654], ["O", 0.6614, 0.9117, 0.5425], ["Ga", 0.5359, 0.5319, 0.3788], ["O", 0.1908, 0.9323, 0.4789], ["O", 0.2387, 0.8877, 0.2613], ["Ga", 0.0949, 0.1484, 0.4099], ["O", 0.0508, 0.1759, 0.6993], ["O", 0.4036, 0.6791, 0.5346], ["Ga", 0.5088, 0.7324, 0.4227], ["Ga", 0.5301, 0.0197, 0.4012], ["O", 0.1806, 0.4385, 0.5132], ["O", 0.9252, 0.0716, 0.365], ["O", 0.6964, 0.8384, 0.4337], ["Ga", 0.5187, 0.6757, 0.8086], ["O", 0.4302, 0.5455, 0.4343], ["Hf", 0.958, 0.5642, 0.7418], ["O", 0.4933, 0.3079, 0.7609], ["O", 0.0881, 0.8441, 0.8171], ["O", 0.6002, 0.6681, 0.6057], ["O", 0.6889, 0.5603, 0.4118], ["O", 0.5646, 0.1925, 0.6804], ["H", 0.2637, 0.3465, 0.2572], ["H", 0.3118, 0.6439, 0.2537], ["H", 0.6365, 0.4621, 0.2637], ["H", 0.6144, 0.6299, 0.2213], ["H", 0.1661, 0.3254, 0.914], ["H", 0.1388, 0.9276, 0.8363], ["H", 0.6169, 0.1143, 0.9183], ["H", 0.3535, 0.1955, 0.8802]]}, "definitions": "The barrier for holes is the channel's valence edge less the insulator's, and that for electrons is the insulator's conduction edge less the channel's. By our own rule, the glass's valence edge passes over one filled level for every 20 anions, which in oxides usually puts it 0.2 to 0.7 eV under the highest, and with nitrogen can put it further. Its conduction edge passes over up to as many empty levels that are spread over fewer than ten atoms.", "run_times": ["r²SCAN and HSE06 on the channel in our DFT code, 2 runs (3 to 12 atoms): 24 to 45 s each on 16 vCPUs (AMD EPYC, Intel Xeon).", "melt, quench and vibrations of the glass with PET-MAD, 6 runs (117 atoms): 2,492 to 3,789 s each on 4 vCPUs (AMD EPYC).", "r²SCAN relaxation of the glass in our DFT code, 6 runs (117 atoms): 137 to 521 s each on 16 vCPUs (AMD EPYC, Intel Xeon).", "levels of the glass in our DFT code, once with HSE06 and twice with dielectric-dependent PBE0, 6 runs (117 atoms): 489 to 868 s each on 16 vCPUs (AMD EPYC).", "melt and quench of the film with PET-MAD, 16 runs (155 atoms): 986 to 3,348 s each on 4 vCPUs (AMD EPYC, Intel Xeon).", "relaxation of the sheet on the film with PET-MAD and D3, 16 runs (191 atoms): 462 to 905 s each on 4 vCPUs (AMD EPYC, Intel Xeon).", "r²SCAN+rVV10 relaxation of the stack in our DFT code, 16 runs (191 atoms): 114 to 314 s each on 16 vCPUs (AMD EPYC, Intel Xeon)."]}